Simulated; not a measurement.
{"formula": "TlBi2O4Br", "space_group": "P4/mmm", "property": "relaxed structure and formation energy", "method": {"name": "r²SCAN", "program": "dft", "known_error": "On oxides and halides in our tests, it missed measured formation enthalpies by 0.07 eV per atom and volumes by 1% on average. Its competing phases and elements may have used any of our builds. Put on one zero, their energies agreed within 0.13 meV per atom in nine of ten, but about one magnetic run in fifty ended in another state."}, "notes": ["A learned potential took the relaxation's first steps, and DFT finished it. No distortion of lower symmetry was looked for, except any that an order of spins or orbitals brings, so the crystal may be unstable against one.", "The values with spin–orbit coupling rest on a further run, with no atom moved. All the others leave it out. In our tests on four compounds of Pb, formation energies lay 0.12 eV per atom below measured enthalpies on average without the coupling, and 0.03 below with it.", "The hull is built from a list of measured and predicted phases of these elements, in the same method. Most of those were relaxed by a learned potential and then loosely by DFT, which in a few left the potential's cell as it was.", "Without spin–orbit coupling, which lowers free atoms of Tl, Pb, Bi and Po, the cohesive energy is too high.", "Our list of phases has no other structure of this formula, so none was compared.", "The gap in r²SCAN is typically 20 to 30% too narrow, by our tests.", "With spin–orbit coupling a gap in r²SCAN is usually too narrow, so it needn't be nearer the real one than the gap without."], "structure": {"cell": {"a": 3.88, "c": 9.307}, "sites": [["Tl", "1a", 0, 0, 0], ["Bi", "2h", 0.5, 0.5, 0.2678], ["Br", "1b", 0, 0, 0.5], ["O", "4i", 0, 0.5, 0.1498]], "relaxed_in": "r²SCAN", "before_relaxation": {"source": "a calculated one, made by putting other elements into a structure from the Materials Project or the Crystallography Open Database and relaxing it with the learned potential PET-OMat", "space_group": "P4/mmm", "cell": {"a": 3.937, "c": 9.372}, "sites": [["Tl", "1a", 0, 0, 0], ["Bi", "2h", 0.5, 0.5, 0.2686], ["Br", "1b", 0, 0, 0.5], ["O", "4i", 0, 0.5, 0.1511]]}}, "values": {"formation_energy_eV_per_atom": -1.137, "energy_above_hull_meV_per_atom": 0, "cohesive_energy_eV_per_atom": 3.55, "band_gap_eV": 1.77, "gap_is_direct": false, "least_direct_gap_eV": 2.43, "density_g_per_cm3": 9.08, "volume_Å3_per_atom": 17.51, "magnetic_order": "none", "formation_energy_with_spin_orbit_eV_per_atom": -1.014, "band_gap_with_spin_orbit_eV": 1.59, "least_direct_gap_with_spin_orbit_eV": 2.27, "dimensions_of_bonding": 3, "is_polar": false, "nearest_neighbours_Å": {"Bi–O": 2.23, "Tl–O": 2.39, "Bi–Br": 3.49}, "neighbours": {"Tl": "8 O at 2.39 Å [TlO₈ cube]", "Bi": "4 O at 2.23 Å and 4 Br at 3.49 Å", "Br": "8 Bi at 3.49 Å", "O": "2 Bi at 2.23 Å and 2 Tl at 2.39 Å"}, "shortest_distances_of_other_pairs_Å": {"Tl–Bi": 3.71, "Tl–Tl": 3.88, "Bi–Bi": 3.88}, "lowest_mixture_of_other_formulas": [{"formula": "Bi4O5Br2", "space_group": "P2_1", "share_of_atoms": 0.688, "formation_energy_eV_per_atom": -1.297, "structure_is_from": "the Materials Project"}, {"formula": "Tl2O3", "space_group": "Ia-3", "share_of_atoms": 0.312, "formation_energy_eV_per_atom": -0.783, "structure_is_from": "the Materials Project"}], "energy_above_that_mixture_meV_per_atom": -1}, "notes_on_the_results": {"notes": ["Through its 8 O, Tl shares edges with 4 Tl and 8 Bi. Through its 4 Br and 4 O, Bi shares faces with 5 Bi, edges with 4 Tl and 4 Bi, and corners with 8 Bi.", "The formation energy is relative to hcp Tl, rhombohedral Bi, solid Br₂ and O₂ molecules.", "The relaxed crystal is itself among the listed phases, one from our own calculations.", "No moments survive from a start with parallel spins.", "The band gap is indirect, from R to Γ. The least direct gap lies at a point near k = (0.04, 0, 0). Here k is in the reciprocal axes of the conventional cell."]}, "run_times": {"relaxation_and_ground_state": ["The learned potential PET-MAD, first guess at the structure, which DFT may not use (8 atoms): 11 s on 4 vCPUs (Intel Xeon).", "r²SCAN single point, 2 runs (8 atoms): 4 s (75 k-points) and 7 s (72 k-points, spin-polarised) on 4 vCPUs (AMD EPYC).", "r²SCAN relaxation, 2 runs (8 atoms): 9 s (256 k-points, 2 steps) and 10 s (72 k-points, 6 steps) on 4 vCPUs (AMD EPYC).", "r²SCAN single point with band energies, 3 runs (8 atoms, 72 k-points): from 4 s (bands at 21 k-points) to 8 s (bands at 63 k-points) on 4 vCPUs (AMD EPYC), summing to 16 s.", "r²SCAN+SOC single point with band energies (8 atoms, 75 k-points, bands at 12 k-points): 7 s on 4 vCPUs (AMD EPYC).", "r²SCAN+SOC single point with band energies (8 atoms, 75 k-points, with a search for the band edges over many further k-points): 5 s on 16 vCPUs (AMD EPYC).", "Together these used 5.6 vCPU-minutes."]}}